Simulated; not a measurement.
{"conductor": "W (bcc)", "boundary": "Σ43 (761)[-111] symmetric tilt boundary", "disorientation_deg": 15.2, "series": ["The resistance of grain boundaries in W (bcc): symmetric tilt about [-111]", "The resistance of the Σ43 (761)[-111] symmetric tilt boundary in cubic conductors"], "method": "Landauer transmission at zero bias between two semi-infinite perfect crystals, from plane-wave PAW DFT in our DFT code, in r²SCAN, PBEsol, LAK (the meta-GGA of Lebeda, Aschebrock and Kümmel) and PBEsol+SOC (with spin–orbit coupling), all on one structure. The junction's potential comes from a slab of 166 atoms, with about 15 Å or more of each crystal, k-points that span 38 Å or more, a Gaussian smearing of 0.1 eV and no search for lower electronic states. Each crystal's potential comes from a bulk run of its own. The plane waves fade out smoothly around 330 eV in r²SCAN, 330 eV in PBEsol, 570 eV in LAK and 330 eV in PBEsol+SOC. The conductance per area, G, is averaged over the electrons' energies at 300 K, with the atoms at rest, and is summed over 928 inequivalent k-points in r²SCAN, which the program refined. With G₁ and G₂ the perfect crystals' ballistic conductances, the specific resistance is 1/G − (1/G₁ + 1/G₂)/2, a formula that takes the arriving electrons' directions to be randomised. 1 fΩ m² is 10⁻¹⁵ Ω m². In r²SCAN, PBEsol, LAK and PBEsol+SOC we left out the program's second self-consistent run, at 300 K and on refined k-points.", "structure_found_by": "The clean boundary is flat, ordered and at 0 K. 3,863 trials on interatomic potentials, ranked by the learned potential PET-MAD, proposed its forms. r²SCAN relaxed the best in a periodic bicrystal, whose boundaries are about 15 Å apart, and this is the lowest that ended soundly, or the simplest that ties with it. It was then set between two perfect crystals at r²SCAN's lattice, which were held at the offset of that bicrystal's grains, and r²SCAN relaxed the 27 Å between them again, in a slab with about 7 Å or more of each.", "tests": "On 15 ordered grain boundaries in 11 conductors, 25 Å of each crystal in the slab changed the resistance by at most 0.5%. Relaxing a region about 10 Å thicker around each of those boundaries changed its resistance by at most 2%. As a second code, SIESTA with TBtrans repeated 200 of our smaller ordered boundaries in PBEsol, on the same structures and by the same formula. Of those, 95 had a guest, and 183 were drawn at random. It gave no result on 2 more. Our DFT code's whole resistance differed from SIESTA's by a median 1.3%, and by at most 20%.", "lab_check": "This method missed its lab check. As a share of what measured polycrystals show for each boundary crossed, which is itself uncertain by up to twofold, the median resistance of clean coincidence boundaries was about 90% in Al, 20% in Cu and 20% in Ni. Against less certain measurements it was about 50% in Au and 80% in Mo. Aluminium's coherent twin resisted 9 times as much as in its one measurement, in each of two programs. Earlier studies by this method missed too, as real boundaries in bulk metals resisted more than the calculated ones.", "results": {"r²SCAN": {"specific_resistance_fOhm_m2": 1.03, "conductance_per_fOhm_m2": 0.4416, "perfect_crystal's_ballistic_conductance_per_fOhm_m2": 0.812, "percent_of_channels_reflected": 45.6, "program's_estimate_of_the_k_sum's_error_in_the_conductance_percent": 0.8}, "PBEsol": {"specific_resistance_fOhm_m2": 0.949, "conductance_per_fOhm_m2": 0.4843, "perfect_crystal's_ballistic_conductance_per_fOhm_m2": 0.896, "percent_of_channels_reflected": 46.0, "program's_estimate_of_the_k_sum's_error_in_the_conductance_percent": 0.8}, "LAK": {"specific_resistance_fOhm_m2": 1.25, "conductance_per_fOhm_m2": 0.3758, "perfect_crystal's_ballistic_conductance_per_fOhm_m2": 0.706, "percent_of_channels_reflected": 46.8, "program's_estimate_of_the_k_sum's_error_in_the_conductance_percent": 0.8}, "PBEsol+SOC": {"specific_resistance_fOhm_m2": 1.14, "conductance_per_fOhm_m2": 0.4076, "perfect_crystal's_ballistic_conductance_per_fOhm_m2": 0.76, "percent_of_channels_reflected": 46.4, "program's_estimate_of_the_k_sum's_error_in_the_conductance_percent": 0.9}}, "range_across_methods_as_percent_of_their_mean": 27.2, "resistivity_that_one_such_boundary_across_a_line_every_10_nm_would_add_uOhm_cm": {"r²SCAN": 10.3, "PBEsol": 9.49, "LAK": 12.5, "PBEsol+SOC": 11.4}, "copper_calculated_likewise": {"boundary": "Σ5 (210)[001] symmetric tilt boundary", "specific_resistance_fOhm_m2": {"r²SCAN": 0.142, "PBEsol": 0.14, "LAK": 0.146}, "this_boundary's_over_that": {"r²SCAN": 7.3, "PBEsol": 6.8, "LAK": 8.6}}, "the_boundary": {"about": "In r²SCAN, for the clean boundary in the periodic bicrystal. A bond joins atoms within 3.83 Å. An atom is disturbed if its neighbours lie, as a root mean square, over a tenth of the shortest bond from their places in either grain.", "lattice_constants_A": [3.169, 3.169, 3.169], "energy_J_m2": 2.185, "excess_volume_A3_per_A2": 0.18, "repeat's_area_A2": 46.6, "the_boundary's_plane_is": "a glide plane", "disturbed_atoms_per_nm2": 25.8, "net_bonds_missing_per_nm2": 0.0, "shortest_distances_A": {"bicrystal": {"W–W": 2.48}, "bulk": {"W–W": 2.74}}}, "its_electrons": {"method": "r²SCAN", "percent_reflected_at_0.15_eV_below_the_Fermi_level_at_it_and_0.15_eV_above": [44, 45, 49], "least_and_most_Bader_charge_e": {"between_the_crystals": {"W": [-0.09, 0.06]}, "in_the_lower_crystal": {"W": 0.01}}}, "structure": {"repeat_in_the_plane_A": [[2.7444, 0.0, 0.0], [0.9148, 16.9672, 0.0]], "lower_crystal": {"fills_the_heights_below_A": 1.114, "vectors_A": [[2.7444, 0.0, 0.0], [0.9148, 16.9672, 0.0], [-0.9148, 2.5648, 0.3417]], "atoms_A": [["W", 2.516, 11.443, 7.094]]}, "atoms_between_A": [["W", 0.695, 1.772, 1.288], ["W", 2.52, 4.334, 1.62], ["W", 1.603, 6.899, 1.958], ["W", 0.684, 9.47, 2.299], ["W", 2.51, 12.039, 2.648], ["W", 1.595, 14.6, 2.999], ["W", 2.513, 0.185, 3.348], ["W", 1.604, 2.742, 3.676], ["W", 0.694, 5.308, 4.004], ["W", 2.518, 7.887, 4.337], ["W", 1.598, 10.466, 4.683], ["W", 3.424, 13.039, 5.05], ["W", 2.514, 15.593, 5.416], ["W", 0.693, 1.171, 5.757], ["W", 2.534, 3.723, 6.066], ["W", 1.615, 6.298, 6.371], ["W", 0.688, 8.883, 6.707], ["W", 2.5, 11.457, 7.072], ["W", 1.581, 14.021, 7.468], ["W", 3.426, 16.572, 7.845], ["W", 1.622, 2.141, 8.164], ["W", 0.716, 4.702, 8.421], ["W", 2.538, 7.297, 8.72], ["W", 1.59, 9.877, 9.089], ["W", 3.385, 12.414, 9.467], ["W", 2.483, 15.019, 9.908], ["W", 0.704, 0.599, 10.306], ["W", 2.578, 3.146, 10.543], ["W", 1.67, 5.729, 10.727], ["W", 0.725, 8.328, 11.079], ["W", 2.44, 10.779, 11.556], ["W", 1.472, 13.32, 11.808], ["W", 3.408, 16.043, 12.396], ["W", 1.723, 1.68, 12.783], ["W", 0.827, 4.272, 12.832], ["W", 2.652, 6.834, 12.978], ["W", 1.478, 9.14, 13.79], ["W", 3.233, 11.633, 13.953], ["W", 2.252, 14.175, 14.056], ["W", 1.794, 5.692, 15.004], ["W", 2.776, 3.15, 15.107], ["W", 1.021, 0.656, 15.269], ["W", 3.11, 15.318, 16.081], ["W", 1.284, 12.755, 16.227], ["W", 2.18, 10.164, 16.276], ["W", 2.951, 7.559, 16.663], ["W", 1.014, 4.836, 17.251], ["W", 1.983, 2.296, 17.504], ["W", 1.182, 16.811, 17.98], ["W", 2.127, 14.212, 18.332], ["W", 3.035, 11.63, 18.517], ["W", 1.162, 9.082, 18.753], ["W", 2.025, 6.535, 19.152], ["W", 2.927, 3.931, 19.592], ["W", 1.132, 1.393, 19.971], ["W", 2.995, 15.781, 20.339], ["W", 1.173, 13.186, 20.639], ["W", 2.079, 10.624, 20.895], ["W", 2.969, 8.089, 21.214], ["W", 1.123, 5.538, 21.592], ["W", 2.042, 2.973, 21.988], ["W", 0.231, 0.4, 22.352], ["W", 2.072, 14.782, 22.688], ["W", 2.992, 12.206, 22.993], ["W", 1.15, 9.654, 23.303], ["W", 2.057, 7.109, 23.644], ["W", 2.967, 4.555, 24.01], ["W", 1.14, 1.983, 24.376], ["W", 2.975, 16.371, 24.722], ["W", 1.151, 13.792, 25.055], ["W", 2.061, 11.226, 25.383], ["W", 2.97, 8.669, 25.711], ["W", 1.137, 6.117, 26.06], ["W", 2.052, 3.555, 26.411], ["W", 0.227, 0.986, 26.76], ["W", 2.06, 15.382, 27.101], ["W", 2.977, 12.817, 27.44], ["W", 1.153, 10.255, 27.771]], "upper_crystal": {"fills_the_heights_above_A": 27.945, "vectors_A": [[-2.7444, 0.0, 0.0], [-0.9148, -16.9672, 0.0], [0.9148, -2.5648, 0.3417]], "atoms_A": [["W", 1.144, 5.524, 21.624]]}}, "run_times": ["r²SCAN relaxation between two leads, in our DFT code (118 atoms): 21 s on one H100.", "r²SCAN transmission in our DFT code (166 atoms): 242 s on one H100.", "PBEsol transmission in our DFT code (166 atoms): 235 s on one H100.", "LAK transmission in our DFT code (166 atoms): 268 s on one H100.", "PBEsol+SOC transmission in our DFT code (166 atoms): 1,338 s on one H100."]}